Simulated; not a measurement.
{"formula": "Rb2CeSc2S6", "space_group": "C2/m", "property": "spin–orbit splittings at the band edges", "method": {"name": "r²SCAN with spin–orbit coupling", "program": "dft", "known_error": "In our tests on 11 semiconductors with no atom heavier than tellurium, r²SCAN's split-off energies were typically 5% under the measured ones (in Carrier and Wei, arXiv:cond-mat/0403409), while its gaps are usually too narrow, and its spin splittings have had only one test against measurement (Sakano et al., arXiv:1205.3005)."}, "notes": ["The bands, and so the gap, were made self-consistent with spin–orbit coupling, with no atom moved.", "The crystal has an inversion, which with time reversal keeps every level twofold, so no band's spins are split.", "The remaining notes are on the crystal's structure and ground state.", "r²SCAN leaves the 4f electron of trivalent Ce at the Fermi level, which can make an insulator a metal. A partly filled 4f shell has several states in r²SCAN, and a calculation can end in one that is up to 0.1 eV per atom above the lowest.", "The gap in r²SCAN+rVV10 is typically 20 to 30% too narrow, by our tests."], "caution": "The crystal's structure or ground state is in some doubt; see the notes after the results.", "structure": {"cell": {"a": 6.66, "b": 11.619, "c": 8.043, "beta": 105.92}, "sites": [["Rb", "4g", 0, 0.1653, 0], ["Ce", "2c", 0, 0, 0.5], ["Sc", "4h", 0, 0.3332, 0.5], ["S", "4i", 0.2857, 0, 0.3156], ["S", "8j", 0.2328, 0.173, 0.6835]], "relaxed_in": "r²SCAN+rVV10", "starting_structure": "a calculated one from the Alexandria database"}, "values": {"r²SCAN_gap_without_the_coupling_eV": 1.4, "r²SCAN_gap_with_the_coupling_eV": 1.32, "valence_top_at": "Γ", "conduction_bottom_at": "Γ", "valence_spin_splitting_meV": 0, "valence_spin_splitting_coefficient_α_eV_Å": 0, "conduction_spin_splitting_meV": 0, "conduction_spin_splitting_coefficient_α_eV_Å": 0}, "ground_state": {"method": "r²SCAN+rVV10", "program": "dft", "energy_above_hull_meV_per_atom": 19, "magnetic_order": "none"}, "notes_on_the_results": {"notes": ["Without the coupling, neither edge is a threefold level that lies clear of the other bands, so no split-off energy is given.", "The remaining notes are on the crystal's structure and ground state.", "Its Ce comes out tetravalent, with no moment, which is doubtful in a compound without N, O, F or Cl: in our tests Ce was trivalent in all 30 such compounds that had a gap and a measured structure, though most of their formulas ask for that. So the real crystal, if it exists, may have moments on Ce, and then a narrower gap or none, whatever the method's usual error."]}, "run_times": {"this_property": ["r²SCAN single point (11 atoms, 40 k-points): 9 s on 4 vCPUs (Intel Xeon).", "r²SCAN single point (11 atoms, 180 k-points): 9 s on 16 vCPUs (AMD EPYC).", "r²SCAN single point with band energies (11 atoms, 40 k-points, bands at 77 k-points): 13 s on 16 vCPUs (Intel Xeon).", "r²SCAN single point with band energies (11 atoms, 40 k-points, bands at 49 k-points): 19 s on 4 vCPUs (AMD EPYC).", "r²SCAN+SOC single point with band energies (11 atoms, 40 k-points, with a search for the band edges over many further k-points): 12 s on 16 vCPUs (AMD EPYC).", "Together these used 11 vCPU-minutes."]}}